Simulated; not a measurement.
{"formula": "KCaPu2Br8", "space_group": "P2/m", "property": "plasma frequency and Fermi velocity", "method": {"name": "r²SCAN+U (U = 1 eV on Pu)", "program": "The DFT code and BoltzTraP2 26.3.1", "known_error": "In our tests on 28 metals, its plasma frequencies missed the measured ones by 13% in the median and were mostly too high, most of all in the magnets Fe and FeSn, at 1.7 and 2.6 times the measured."}, "notes": ["BoltzTraP2 interpolated the bands from 1007 irreducible k-points. The sums over the Fermi surface are at 300 K, without spin–orbit coupling. The plasma frequency is Drude's, unscreened. All electrons are taken to have one mean free path λ, which isn't calculated. Correlations that make electrons heavier are left out.", "In reality an actinide's 5f bands are much changed by spin–orbit coupling and by correlation, which are left out, so these figures are only a rough guide wherever those bands reach the Fermi level.", "These figures depend on the U, and this method can leave a real Mott insulator metallic.", "These are the figures of the magnetic order that is given, and can change much with that order.", "The remaining notes are on the crystal's structure and ground state.", "In our tests, r²SCAN+U put plutonium's dihalides, Pu₂Cl₅ and Pu₂Br₅ 40 to 110 meV per atom below mixtures of the metal and the trihalide. That is doubtful, since a study of the phase diagram of Pu and PuCl₃ found no lower chloride (Los Alamos report LADC-5728).", "The ground state's moments on plutonium are the spins alone, without the orbital moments that spin–orbit coupling brings. The real moments on plutonium, and their order, may be quite different, and in many such metals they vanish.", "r²SCAN+U can choose the wrong magnetic order, or give one to a crystal that really has none."], "caution": "Some of these results are doubtful; see the notes after them.", "values": {"plasma_frequency_eV": 0.37, "rms_fermi_velocity_1e5_m_per_s": 0.69, "resistivity_times_mean_free_path_1e-16_ohm_m2": 258, "lowest_plasma_frequency_eV": 0.02, "highest_plasma_frequency_eV": 0.64, "resistivity_times_mean_free_path_along_best_axis_1e-16_ohm_m2": 86.8, "resistivity_times_mean_free_path_along_worst_axis_1e-16_ohm_m2": null, "spin_polarisation_of_current_percent": 100}, "structure": {"cell": {"a": 6.798, "b": 9.12, "c": 7.095, "beta": 91.32}, "sites": [["K", "1a", 0, 0, 0], ["Ca", "1b", 0, 0.5, 0], ["Pu", "2l", 0.5, 0.2523, 0.5], ["Br", "2m", 0.2676, 0, 0.6345], ["Br", "2n", 0.2589, 0.5, 0.6606], ["Br", "4o", 0.2459, 0.2739, 0.1609]], "relaxed_in": "r²SCAN+U (U = 1 eV on Pu)", "starting_structure": "a calculated one from the Alexandria database"}, "ground_state": {"method": "r²SCAN+U", "program": "dft", "energy_above_hull_meV_per_atom": 26, "magnetic_order": "ferromagnetic", "kind_of_order_is_decided_in_this_method": false}, "notes_on_the_results": {"notes": ["The plasma frequency is 0.64 eV along b, 0.05 at 2° from [10−1] and 0.02 along [101], with a root mean square of 0.37.", "The resistivity times λ is 86.8 × 10⁻¹⁶ Ω m² along b, 9900 at 2° from [10−1] and 55000 along [101], with a harmonic mean of 258. A product of over 999 isn't given as a value, since it is only rough, and the k-mesh's noise can make it far too low.", "The mean plasma frequency is 0.37 eV for the majority spin and 0.00 eV for the minority spin, which add in squares. In these sums the two spins have 0.41 and 0.00 states per eV and atom. With one relaxation time, the current's spin polarisation is 100%, in favour of the majority spin.", "A plasma frequency under 0.2 eV may be mostly the k-mesh's noise.", "The remaining notes are on the crystal's structure and ground state.", "The magnetic order is undecided, since the lowest states are too close to rank with confidence.", "The ground state's Fermi level lies about 0.1 eV above a gap of about 0.9 eV, with 1 electron between them for every 12 atoms, and about 0.2 eV below a gap of about 0.7 eV, with 1 hole between them for every 12 atoms.", "The crystal comes out as a metal with its U, which suits insulators: a U favours moments, and an order of charges or orbitals that would open a gap can be missed."]}, "run_times": {"this_property": ["r²SCAN+U single point with band energies, 8 runs (12 atoms, 224 k-points, spin-polarised): from 2.0 min (bands at 62 k-points) to 7.2 min (bands at 503 k-points) on 16 vCPUs (Intel Xeon), summing to 33 min.", "BoltzTraP2, band interpolation and Boltzmann transport, 4 runs (12 atoms, 2 bands): from 2 s (62 irreducible k-points) to 4 s (1,007 irreducible k-points) on 4 vCPUs (AMD EPYC), summing to 12 s.", "Together these used 8.8 vCPU-hours."]}}